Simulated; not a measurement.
{"formula": "TlEuMo2O8", "space_group": "P4/nnc", "property": "phonon spectrum", "method": {"name": "harmonic phonons by finite displacements in r²SCAN", "program": "The DFT code for the forces and phonopy 4.13 for the interpolation, with our own scripts for the force constants and sums", "known_error": "In our tests of r²SCAN on magnetic insulators, mostly with a U, the highest optical frequency at Γ, without any longitudinal shift, was typically 1% from the measured one and at worst 35% (17 crystals), and the entropy, which lacks the spins' part, up to 22% too low (4)."}, "notes": ["The force constants are from frozen waves at 6 distinct wavevectors, on a superlattice that is at least 12 Å across.", "The LO–TO splitting is from Born charges and ε∞ found by perturbation theory with PBEsol+U, on the crystal as relaxed in PBEsol+U, with a U of 8.8 eV on Eu and 4.38 eV on Mo, so the longitudinal modes and the highest frequency are less sure than the rest.", "The sums over the modes are given whether or not the crystal survives to each temperature, and leave out anharmonicity, thermal expansion and the spins' part.", "An instability between the calculated wavevectors could be missed, as could a weak one to a uniform strain.", "The Debye temperature is that of a Debye spectrum with the same mean frequency, and can lie far from the usual one, which rests on the sound waves.", "The dispersion's lines are in the reciprocal axes of the conventional cell, and run from Γ up to the wave that doubles the primitive cell. A point with * is interpolated, which is least sure for the lowest branches, and can make a real mode imaginary. At ζ = 0 the longitudinal modes have their shift for that direction.", "The vibrations are calculated without spin–orbit coupling, which can shift them with such heavy atoms.", "The remaining notes are on the crystal's structure and ground state.", "r²SCAN puts Eu's filled 4f levels too high, which narrows the gap of a compound of divalent Eu or closes it, and its volume can be 5% too small. It also binds trivalent Eu too weakly, by about 0.6 eV for each Eu atom beyond its usual error, in our test against measurement.", "Beside the open 4f shell of trivalent Ce, Eu or Yb, the gap in r²SCAN usually opens at the 4f levels, and was 4 to 8 times too narrow in our tests on five oxides.", "r²SCAN can choose the wrong magnetic order, or give one to a crystal that really has none."], "caution": "The crystal's structure or ground state is in some doubt; see the notes after the results.", "structure": {"origin_choice": 2, "cell": {"a": 6.261, "c": 9.482}, "sites": [["Tl", "2a", 0.25, 0.25, 0.25], ["Eu", "2b", 0.25, 0.25, 0.75], ["Mo", "4d", 0.25, 0.75, 0], ["O", "16k", 0.0537, 0.637, 0.1116]], "relaxed_in": "r²SCAN", "starting_structure": "a calculated one from the Materials Project"}, "values": {"has_imaginary_modes": false, "highest_frequency_cm-1": 925, "optical_frequencies_at_gamma_cm-1": [32, 32, 38, 38, 39, 44, 85, 85, 85, 85, 124, 124, 130, 136, 136, 136, 139, 143, 145, 146, 146, 150, 150, 177, 177, 183, 183, 184, 184, 188, 197, 197, 249, 268, 295, 298, 298, 305, 312, 312, 322, 322, 331, 331, 335, 343, 344, 344, 356, 375, 378, 388, 399, 779, 782, 782, 785, 796, 802, 802, 802, 802, 824, 824, 913, 915, 918, 922, 925], "frequencies_at_zone_boundary_cm-1": {"M": [26, 26, 33, 33, 38, 38, 55, 55, 85, 85, 87, 87, 97, 97, 104, 104, 120, 120, 129, 129, 147, 147, 149, 149, 165, 165, 169, 169, 194, 194, 197, 197, 200, 200, 211, 211, 291, 291, 309, 309, 313, 313, 316, 316, 326, 326, 331, 331, 346, 346, 370, 370, 377, 377, 378, 378, 774, 774, 792, 792, 802, 802, 807, 807, 810, 810, 908, 908, 917, 917, 917, 917], "Z": [30, 30, 30, 30, 40, 40, 53, 53, 53, 53, 82, 82, 115, 115, 115, 115, 131, 131, 141, 141, 141, 141, 156, 156, 156, 156, 178, 178, 185, 185, 195, 195, 195, 195, 214, 214, 286, 286, 301, 301, 312, 312, 316, 316, 316, 316, 339, 339, 339, 339, 368, 368, 370, 370, 390, 390, 782, 782, 788, 788, 788, 788, 817, 817, 817, 817, 914, 914, 917, 917, 923, 923], "X": [31, 31, 36, 36, 38, 38, 59, 59, 73, 73, 83, 83, 93, 93, 109, 109, 125, 125, 134, 134, 147, 147, 150, 150, 164, 164, 165, 165, 192, 192, 195, 195, 201, 201, 215, 215, 287, 287, 294, 294, 305, 305, 322, 322, 331, 331, 348, 348, 349, 349, 360, 360, 373, 373, 379, 379, 786, 786, 792, 792, 798, 798, 815, 815, 817, 817, 892, 892, 917, 917, 918, 918], "R": [31, 31, 32, 32, 42, 42, 58, 58, 61, 61, 97, 97, 100, 100, 109, 109, 122, 122, 125, 125, 146, 146, 151, 151, 161, 161, 174, 174, 188, 188, 198, 198, 206, 206, 206, 206, 287, 287, 296, 296, 310, 310, 314, 314, 337, 337, 339, 339, 358, 358, 361, 361, 370, 370, 377, 377, 785, 785, 795, 795, 801, 801, 812, 812, 817, 817, 891, 891, 917, 917, 918, 918], "A": [33, 33, 35, 35, 37, 37, 67, 67, 76, 76, 88, 88, 92, 92, 104, 104, 132, 132, 133, 133, 133, 133, 140, 140, 158, 158, 187, 187, 196, 196, 197, 197, 199, 199, 203, 203, 287, 287, 307, 307, 313, 313, 323, 323, 325, 325, 338, 338, 347, 347, 365, 365, 368, 368, 384, 384, 777, 777, 789, 789, 795, 795, 809, 809, 820, 820, 905, 905, 917, 917, 917, 917]}, "dispersion_cm-1": {"(ζ, 0, 0)": {"ζ = 0": [0, 0, 0, 32, 32, 38, 39, 44, 50, 85, 85, 85, 85, 124, 124, 130, 136, 136, 136, 139, 143, 145, 146, 146, 150, 177, 177, 180, 183, 184, 184, 188, 188, 197, 197, 249, 268, 295, 298, 298, 305, 312, 321, 322, 331, 331, 335, 341, 343, 344, 344, 356, 375, 378, 388, 399, 779, 782, 785, 791, 796, 802, 802, 802, 824, 824, 892, 913, 915, 918, 922, 925], "ζ = 1/4*": [24, 29, 32, 35, 37, 38, 42, 46, 58, 79, 86, 92, 96, 107, 110, 121, 122, 132, 133, 141, 144, 144, 148, 150, 154, 171, 172, 174, 186, 189, 191, 194, 194, 197, 207, 230, 276, 291, 295, 300, 307, 307, 316, 320, 328, 333, 338, 343, 350, 351, 358, 361, 369, 376, 378, 393, 783, 785, 788, 792, 800, 800, 803, 807, 821, 824, 890, 911, 914, 916, 918, 921], "ζ = 1/2": [31, 31, 36, 36, 38, 38, 59, 59, 73, 73, 83, 83, 93, 93, 109, 109, 125, 125, 134, 134, 147, 147, 150, 150, 164, 164, 165, 165, 192, 192, 195, 195, 201, 201, 215, 215, 287, 287, 294, 294, 305, 305, 322, 322, 331, 331, 348, 348, 349, 349, 360, 360, 373, 373, 379, 379, 786, 786, 792, 792, 798, 798, 815, 815, 817, 817, 892, 892, 917, 917, 918, 918]}, "(ζ, ζ, 0)": {"ζ = 0": [0, 0, 0, 32, 32, 38, 39, 44, 50, 85, 85, 85, 85, 124, 124, 130, 136, 136, 136, 139, 143, 145, 146, 146, 150, 177, 177, 180, 183, 184, 184, 188, 188, 197, 197, 249, 268, 295, 298, 298, 305, 312, 321, 322, 331, 331, 335, 341, 343, 344, 344, 356, 375, 378, 388, 399, 779, 782, 785, 791, 796, 802, 802, 802, 824, 824, 892, 913, 915, 918, 922, 925], "ζ = 1/4*": [28, 32, 34, 35, 35, 40, 43, 51, 72, 78, 87, 90, 91, 105, 109, 115, 121, 125, 127, 137, 139, 145, 152, 157, 158, 169, 172, 174, 189, 190, 193, 196, 197, 202, 203, 220, 285, 291, 297, 306, 309, 311, 311, 318, 324, 335, 337, 341, 344, 358, 364, 365, 367, 370, 379, 388, 779, 788, 788, 792, 797, 798, 804, 807, 807, 831, 898, 906, 915, 916, 918, 920], "ζ = 1/2": [26, 26, 33, 33, 38, 38, 55, 55, 85, 85, 87, 87, 97, 97, 104, 104, 120, 120, 129, 129, 147, 147, 149, 149, 165, 165, 169, 169, 194, 194, 197, 197, 200, 200, 211, 211, 291, 291, 309, 309, 313, 313, 316, 316, 326, 326, 331, 331, 346, 346, 370, 370, 377, 377, 378, 378, 774, 774, 792, 792, 802, 802, 807, 807, 810, 810, 908, 908, 917, 917, 917, 917]}, "(0, 0, ζ)": {"ζ = 0": [0, 0, 0, 32, 32, 38, 38, 39, 49, 85, 85, 85, 85, 124, 124, 130, 136, 136, 136, 139, 143, 146, 146, 150, 150, 177, 177, 183, 183, 184, 184, 188, 193, 197, 197, 249, 276, 295, 298, 298, 305, 312, 312, 322, 322, 331, 331, 335, 344, 344, 345, 356, 375, 378, 388, 399, 779, 782, 782, 785, 802, 802, 802, 802, 824, 824, 913, 914, 915, 918, 922, 925], "ζ = 1/4*": [21, 21, 32, 32, 33, 40, 40, 40, 53, 70, 70, 100, 100, 114, 122, 122, 130, 134, 138, 138, 146, 146, 149, 149, 162, 167, 167, 184, 185, 189, 190, 190, 195, 197, 197, 237, 279, 294, 299, 299, 305, 313, 313, 319, 319, 327, 334, 334, 343, 343, 354, 360, 375, 381, 383, 397, 780, 784, 784, 784, 794, 794, 810, 810, 822, 822, 913, 914, 915, 918, 922, 925], "ζ = 1/2": [30, 30, 30, 30, 40, 40, 53, 53, 53, 53, 82, 82, 115, 115, 115, 115, 131, 131, 141, 141, 141, 141, 156, 156, 156, 156, 178, 178, 185, 185, 195, 195, 195, 195, 214, 214, 286, 286, 301, 301, 312, 312, 316, 316, 316, 316, 339, 339, 339, 339, 368, 368, 370, 370, 390, 390, 782, 782, 788, 788, 788, 788, 817, 817, 817, 817, 914, 914, 917, 917, 923, 923]}}, "density_of_states": {"bin_width_cm-1": 50, "percent_of_modes": [9, 9, 14, 14, 4, 4, 13, 10, 0, 0, 0, 0, 0, 0, 0, 7, 7, 1, 7]}, "mean_frequency_cm-1": 341, "mean_frequency_by_element_cm-1": {"Tl": 36, "Eu": 127, "Mo": 289, "O": 419}, "debye_temperature_of_the_mean_frequency_K": 655, "widest_gap_cm-1": 375, "branch_groups": [{"branches": 36, "range_cm-1": [0, 249], "kinetic_energy_percent": {"O": 45, "Mo": 22, "Tl": 17, "Eu": 16}}, {"branches": 20, "range_cm-1": [268, 399], "kinetic_energy_percent": {"O": 92}}, {"branches": 10, "range_cm-1": [774, 831], "kinetic_energy_percent": {"O": 78, "Mo": 21}}, {"branches": 6, "range_cm-1": [889, 925], "kinetic_energy_percent": {"O": 94}}], "zero_point_energy_meV_per_atom": 63.5, "vibrational_free_energy_meV_per_atom": {"50 K": 63, "100 K": 59, "200 K": 44, "298 K": 21, "600 K": -86, "1000 K": -283}, "vibrational_entropy_J_per_K_mol_atoms": {"50 K": 3.9, "100 K": 9.5, "200 K": 19.0, "298 K": 26.1, "600 K": 41.0, "1000 K": 53.1}, "isochoric_heat_capacity_J_per_K_mol_atoms": {"50 K": 5.6, "100 K": 10.8, "200 K": 16.4, "298 K": 19.3, "600 K": 22.9, "1000 K": 24.1}, "isochoric_specific_heat_at_298_K_J_per_g_K": 0.342, "mean_on_site_force_constant_N_per_m": {"Tl": 20, "Eu": 176, "Mo": 925, "O": 240}, "rms_displacement_along_one_axis_at_298_K_Å": {"Tl": 0.174, "Eu": 0.08, "Mo": 0.085, "O": 0.115}, "rms_displacement_along_one_axis_at_0_K_Å": {"Tl": 0.049, "Eu": 0.033, "Mo": 0.036, "O": 0.064}, "rms_displacement_by_axis_at_298_K_Å": {"Tl": {"c": 0.17, "perpendicular to c": 0.176}, "Eu": {"c": 0.078, "perpendicular to c": 0.081}, "Mo": {"c": 0.077, "perpendicular to c": 0.089}, "O": {"c": 0.113, "perpendicular to c": 0.116}}}, "ground_state": {"method": "r²SCAN", "program": "dft", "energy_above_hull_meV_per_atom": 0, "magnetic_order": "ferromagnetic", "kind_of_order_is_decided_in_this_method": false}, "notes_on_the_results": {"notes": ["The optical frequencies at Γ are without the shift of the longitudinal modes, which takes none above the highest.", "The zone's boundary is listed only where a wave doubles the cell. The softest mode there has 74% of its kinetic energy on Tl and 13% on Mo. Tl moves furthest.", "The forces are those of its calculated ferromagnetic order at 0 K.", "The remaining notes are on the crystal's structure and ground state.", "Its Eu has a moment of about 6 μB, which marks it as trivalent, or nearly so. The real trivalent ion has no moment in its ground state, since its orbital moment, which is left out here, cancels its spin. r²SCAN also puts its one empty majority-spin 4f level at or just above the Fermi level, which closes any real gap or makes it far too narrow.", "The magnetic order is undecided, since the lowest states are too close to rank with confidence.", "The gap depends on the order: in r²SCAN and on the same k-points, another state, with opposed spins and no net moment, has a gap that is 0.16 eV wider."]}, "run_times": {"this_property": ["r²SCAN single point, 47 runs (spin-polarised): from 36 s (24 atoms, 256 k-points) to 7.0 min (48 atoms, 128 k-points) on 16 vCPUs (AMD EPYC), summing to 3.0 h.", "PBEsol+U single point, 4 runs (24 atoms, spin-polarised): from 10 s (18 k-points, light settings) to 24 s (36 k-points) on 4 vCPUs (AMD EPYC), summing to 66 s.", "PBEsol+U search for the lowest filling of the orbitals, 2 runs (24 atoms, 8 k-points, spin-polarised, light settings): 9 to 66 s each on 4 vCPUs (AMD EPYC).", "PBEsol+U relaxation, 2 runs (24 atoms, spin-polarised): 17 s (36 k-points, 7 steps) and 19 s (100 k-points, 2 steps) on 16 vCPUs (AMD EPYC).", "PBEsol+U single point with band energies (24 atoms, 100 k-points, bands at 43 k-points, spin-polarised): 27 s on 16 vCPUs (AMD EPYC).", "PBEsol+U single point with band energies (24 atoms, 100 k-points, bands at 6 k-points, spin-polarised): 35 s on 4 vCPUs (AMD EPYC).", "PBEsol+U DFPT permittivity and Born charges with their ground state (24 atoms, 36 k-points, 144-point k-mesh for the field's response in a reduced basis, spin-polarised): 3.5 min on 16 vCPUs (AMD EPYC).", "phonopy, phonon spectrum and thermal properties from given force constants (24 atoms): 4 s on 4 vCPUs (AMD EPYC).", "phonopy, phonon density of states from given force constants (24 atoms): 3 s on 4 vCPUs (AMD EPYC).", "phonopy, phonon dispersion from given force constants (24 atoms): 3 s on 4 vCPUs (AMD EPYC).", "Together these used 49 vCPU-hours."]}}